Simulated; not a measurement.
{"formula": "CrFe5Rh6", "space_group": "Immm", "property": "electric field gradients and quadrupole couplings", "method": {"name": "r²SCAN", "program": "dft", "known_error": "In our tests on 74 crystals, none a known magnet or with a U, 83 quadrupole couplings lay typically 10% from the measured ones, but small ones can be far off, and in four salts with nearly degenerate d orbitals Fe's Mössbauer splittings were mostly 1.6 to 3 times too large."}, "notes": ["The gradients are for atoms at rest. Vzz is the tensor's principal value of largest size. A coupling is the size of eQVzz/h, for the isotope's tabulated quadrupole moment Q (Stone, IAEA, INDC(NDS)-0833, 2021). A site's number counts its element's sites in the structure's order.", "The gradients are those of the magnetic state, whose order, uneven filling of the orbitals or slight distortion can give a site a gradient or an asymmetry that the structure's symmetry forbids. Where it makes a site's atoms differ, the largest is given. An NQR line leaves out the hyperfine field of that order, which would split it.", "The remaining notes are on the crystal's structure and ground state.", "r²SCAN puts the magnetic metals Cr, Fe and Co too low in energy beside many of their compounds, so one that has been made can seem unstable, most of all where that element is among its competing phases.", "r²SCAN can give a metal moments that are too large, or that the real one lacks, and can choose the wrong order."], "caution": "The crystal's structure or ground state is in some doubt; see the notes after the results.", "structure": {"cell": {"a": 4.213, "b": 6.089, "c": 12.635}, "sites": [["Cr", "2a", 0, 0, 0], ["Fe", "2d", 0.5, 0, 0.5], ["Fe", "4i", 0, 0, 0.33], ["Fe", "4j", 0.5, 0, 0.1589], ["Rh", "4h", 0, 0.2341, 0.5], ["Rh", "8l", 0, 0.2574, 0.17]], "relaxed_in": "r²SCAN", "starting_structure": "a calculated one from the Alexandria database"}, "values": {"sites": {"Cr": {"Vzz_1e21_V_per_m2": -0.89, "asymmetry": 0.52, "Vzz_axis": "along b", "isotope": "53Cr", "quadrupole_coupling_size_MHz": 3.23, "highest_NQR_line_MHz": 1.68}, "Fe1": {"Vzz_1e21_V_per_m2": -2.83, "asymmetry": 0.6}, "Fe2": {"Vzz_1e21_V_per_m2": 0.6, "asymmetry": 0.12}, "Fe3": {"Vzz_1e21_V_per_m2": 1.33, "asymmetry": 0.63}, "Rh1": {"Vzz_1e21_V_per_m2": null}, "Rh2": {"Vzz_1e21_V_per_m2": 1.76, "asymmetry": 0.18}}}, "ground_state": {"method": "r²SCAN", "program": "dft", "energy_above_hull_meV_per_atom": 15, "magnetic_order": "ferrimagnetic"}, "notes_on_the_results": {"notes": ["In 10²¹ V/m², Vzz comes out as +0.07 (asymmetry 0.29) at Rh1. That isn't given as a value, since it changes much with the k-points.", "By Löwdin's projections, Cr's d orbitals hold 4.87 electrons, and dxy + dx²−y² − (dxz + dyz)/2 − dz² is −0.07, with z along the axis of Vzz. These counts move charge from anions to cations, so they compare only between sites with like neighbours, and to about 0.03 electron. A positive imbalance makes Vzz more positive, but uneven p orbitals, which aren't counted, often outweigh it.", "At Fe1, Fe2, Fe3 and Rh2, a coarser mesh of k-points may change the gradient by up to a quarter, or by 0.04 × 10²¹ V/m² where it is small.", "The remaining notes are on the crystal's structure and ground state.", "The crystal's relaxation moved far from the starting structure.", "Against the structure on which the magnetic orders were first compared, the lowest one's relaxation strains the crystal by up to 1.5% and shifts atoms by up to 0.08 Å.", "The ground state leaves out spin–orbit coupling, which is strong on Rh, and can change or remove the moments, and with them the order and any gap."]}, "run_times": {"this_property": ["r²SCAN single point with electric field gradients, 2 runs (12 atoms, spin-polarised): 37 s (540 k-points) and 62 s (1,125 k-points) on 16 vCPUs (AMD EPYC).", "r²SCAN single point (12 atoms, 540 k-points, spin-polarised): 50 s on 16 vCPUs (AMD EPYC).", "Together these used 40 vCPU-minutes."]}}